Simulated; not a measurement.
{"formula": "CeNi2Sn2", "space_group": "I4/mmm", "property": "a calculation that gave no result", "of": {"calculation": "magnetocrystalline anisotropy", "settings": {"functional": "r2SCAN", "self-consistent": false}}, "method": {"name": "magnetocrystalline anisotropy, for the crystal as relaxed in r²SCAN", "program": "dft"}, "notes": ["The remaining notes are on the crystal's structure and ground state.", "A real form can lie above another if it is made at high pressure or temperature. DFT can also misrank two forms, as r²SCAN puts rutile above anatase, and hcp Co above bcc.", "r²SCAN leaves the 4f electron of trivalent Ce at the Fermi level, which can make an insulator a metal. A partly filled 4f shell has several states in r²SCAN, and a calculation can end in one that is up to 0.1 eV per atom above the lowest.", "r²SCAN can give a metal moments that are too large, or that the real one lacks, and can choose the wrong order."], "caution": "The crystal's structure or ground state is in some doubt; see the notes after the results.", "structure": {"cell": {"a": 4.441, "c": 10.359}, "sites": [["Ce", "2a", 0, 0, 0], ["Ni", "4d", 0, 0.5, 0.25], ["Sn", "4e", 0, 0, 0.3613]], "relaxed_in": "r²SCAN", "starting_structure": "a calculated one from the Materials Project"}, "ground_state": {"method": "r²SCAN", "program": "dft", "energy_above_hull_meV_per_atom": 64, "magnetic_order": "antiferromagnetic"}, "notes_on_the_results": {"notes": ["The anisotropy is not settled, since the spins' response to spin–orbit coupling could not be solved.", "The remaining notes are on the crystal's structure and ground state.", "The crystal lies 64 meV per atom above another structure of this formula, one from OQMD in space group P2_1/m."]}, "run_times": {"this_calculation": ["r²SCAN single point with force-theorem magnetic anisotropy, stopped by an error (10 atoms, 216 k-points, spin-polarised): 31 s on 16 vCPUs (AMD EPYC)."]}}